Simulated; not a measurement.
{"formula": "HfAs2O7", "space_group": "C2/c", "property": "electric field gradients and quadrupole couplings", "method": {"name": "r²SCAN", "program": "dft", "known_error": "In our tests on 74 crystals, 83 quadrupole couplings of various elements lay typically 10% from the measured ones, and within 25% four times in five, though small ones can be far off."}, "notes": ["The gradients are for atoms at rest. Vzz is the tensor's principal value of largest size. A coupling is the size of eQVzz/h, for the isotope's tabulated quadrupole moment Q (Stone, IAEA, INDC(NDS)-0833, 2021). A site's number counts its element's sites in the structure's order.", "Spin–orbit coupling is left out, which can move the gradients at and beside Hf. In our tests it moved some heavy elements' by next to nothing, and Bi's in Bi₂Se₃ by over half.", "The remaining notes are on the crystal's structure and ground state.", "The gap in r²SCAN is typically 20 to 30% too narrow, by our tests."], "values": {"sites": {"Hf": {"Vzz_1e21_V_per_m2": 7.61, "asymmetry": 0.61, "isotope": "177Hf", "quadrupole_coupling_size_MHz": 620, "highest_NQR_line_MHz": 128}, "As": {"Vzz_1e21_V_per_m2": 10.1, "asymmetry": 0.15, "Vzz_axis": "towards a neighbouring O", "isotope": "75As", "quadrupole_coupling_size_MHz": 75.7, "highest_NQR_line_MHz": 38.0}, "O1": {"Vzz_1e21_V_per_m2": 14.6, "asymmetry": 0.78, "isotope": "17O", "quadrupole_coupling_size_MHz": 9.03, "highest_NQR_line_MHz": 2.48}, "O2": {"Vzz_1e21_V_per_m2": 13.7, "asymmetry": 0.07, "isotope": "17O", "quadrupole_coupling_size_MHz": 8.45, "highest_NQR_line_MHz": 2.53}, "O3": {"Vzz_1e21_V_per_m2": 13.5, "asymmetry": 0.07, "isotope": "17O", "quadrupole_coupling_size_MHz": 8.36, "highest_NQR_line_MHz": 2.51}, "O4": {"Vzz_1e21_V_per_m2": 13.9, "asymmetry": 0.16, "isotope": "17O", "quadrupole_coupling_size_MHz": 8.58, "highest_NQR_line_MHz": 2.56}}}, "structure": {"cell": {"a": 7.126, "b": 8.267, "c": 9.793, "beta": 103.17}, "sites": [["Hf", "4a", 0, 0, 0], ["As", "8f", 0.1895, 0.364, 0.2012], ["O", "4e", 0, 0.4667, 0.25], ["O", "8f", 0.1037, 0.1882, 0.1315], ["O", "8f", 0.1434, 0.16, 0.6505], ["O", "8f", 0.2411, 0.017, 0.9147]], "relaxed_in": "r²SCAN", "starting_structure": "a guess, made by putting other elements into another crystal's structure, and relaxing or resizing it with learned potentials"}, "ground_state": {"method": "r²SCAN", "program": "dft", "energy_above_hull_meV_per_atom": 5, "magnetic_order": "none"}, "notes_on_the_results": {"notes": ["By Löwdin's projections, As's p orbital along the axis of Vzz holds 0.64 electrons, and the two across it 0.65 each on average. These counts move charge from anions to cations, so they compare only between sites with like neighbours, and to about 0.03 electron. In our tests an imbalance of under 0.2 electron followed the gradient poorly.", "The remaining notes are on the crystal's structure and ground state.", "The crystal lies 5 meV per atom above another structure of this formula, one built by analogy with a form of TiAs₂O₇, in space group P2_1/c."]}, "run_times": {"this_property": ["r²SCAN single point with electric field gradients (20 atoms, 144 k-points): 10 s on 16 vCPUs (AMD EPYC).", "r²SCAN single point (20 atoms, 144 k-points): 13 s on 16 vCPUs (AMD EPYC).", "Together these used 6.1 vCPU-minutes."]}}